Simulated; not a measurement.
{"formula": "MnFe2Sb2(PO4)6", "space_group": "R-3", "property": "refractive index and optical absorption", "method": {"name": "r²SCAN+U by independent particles, moved to HSE06's gap, without excitons, local fields, phonons or spin–orbit coupling", "program": "dft", "known_error": "We have no test on magnets, and in our tests on 54 other crystals with direct gaps over 1.2 eV, it missed the refractive index measured below the gap by 3% on average."}, "notes": ["In a magnet one shift for all transitions is crude, and those within an ion's own shell, which colour many such crystals, are missing. If p, d or f levels of Sb form a band edge, spin–orbit coupling mixes them, which can brighten a weak or forbidden transition, though not one that parity forbids.", "The onsets share the error of HSE06's gap. In our tests on 44 magnetic insulators of 3d metals, HSE06 missed the measured gap, mostly an edge of absorption, by 0.7 eV on average, and was usually too wide.", "Coordinates of k are in the reciprocal axes of the conventional cell.", "The remaining notes are on the crystal's structure and ground state.", "In our tests on oxides, the gap in r²SCAN with a U missed measured ones by 0.5 eV on average, and was about as often too wide as too narrow.", "r²SCAN+U can choose the wrong magnetic order, or give one to a crystal that really has none."], "values": {"refractive_index_at_long_wavelengths": 1.71, "electronic_permittivity": 2.92, "refractive_index_at_589_nm": 1.74, "refractive_index_at_589_nm_by_polarisation": {"across c": 1.73, "along c": 1.75}, "birefringence_at_long_wavelengths": 0.012, "birefringence_at_589_nm": 0.014, "abbe_number": 33, "onset_of_direct_absorption_at_1_per_μm_eV": 4.05, "onset_above_band_gap_eV": 0.07, "onset_of_direct_absorption_at_10_per_μm_eV": 4.46, "direct_absorption_at_589_nm_per_μm": 0, "efficiency_of_an_ideal_solar_cell_0.5_μm_thick_by_direct_absorption_percent": 0.0}, "structure": {"cell": {"a": 8.367, "c": 21.799}, "sites": [["Mn", "3a", 0, 0, 0], ["Fe", "6c", 0, 0, 0.1461], ["Sb", "6c", 0, 0, 0.3545], ["P", "18f", 0.0067, 0.2943, 0.7492], ["O", "18f", 0.0016, 0.2002, 0.8084], ["O", "18f", 0.026, 0.191, 0.0804], ["O", "18f", 0.0744, 0.2206, 0.6953], ["O", "18f", 0.0799, 0.2194, 0.405]], "relaxed_in": "r²SCAN+U (U = 1.7 eV on Mn and 2.5 eV on Fe)", "starting_structure": "a calculated one from the Materials Project"}, "ground_state": {"method": "r²SCAN+U", "program": "dft", "energy_above_hull_meV_per_atom": 0, "magnetic_order": "ferrimagnetic"}, "notes_on_the_results": {"notes": ["Every transition is moved up by 1.11 eV, which makes the least direct gap 4.05 eV, as in HSE06. The band gap in HSE06 is 3.98 eV, and without phonons nothing is absorbed between the two.", "The transition across r²SCAN+U's least direct gap, at the zone-boundary point k = (0.5, 0, 0.5), is weak: its Kane energy 2|p|²/m is 0.07 eV, as a mean over polarisations (0.06 across c and 0.10 along c). That is summed over the 4 transitions within about 0.03 eV of the lowest. The first transition at that point whose mean Kane energy is 1 eV or more lies 2.43 eV higher.", "The polarisations' onsets lie close together: their spread, from where one reaches 1 per μm to where all do, is 0.01 eV.", "Up to 11 eV, the mean ε₂, smoothed, has peaks of 1.3 at 5.0 eV, 0.95 at 5.6 eV and 1.4 at 6.5 eV."]}, "run_times": {"this_property": ["HSE06 single point with band energies (35 atoms, 16 k-points, bands at 2 k-points, spin-polarised): 82 s on 16 vCPUs (AMD EPYC).", "r²SCAN+U single point with independent-particle optics, 2 runs (35 atoms, 98 k-points, spin-polarised): 59 s (1 k-point for the optics, 68 empty bands) and 21 min (113 empty bands) on 16 vCPUs (AMD EPYC).", "Together these used 6.3 vCPU-hours."]}}